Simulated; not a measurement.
{"formula": "LaAl5", "space_group": "P6/mmm", "property": "orbital make-up of the electronic states", "method": {"name": "r²SCAN, with Löwdin's projections of the states", "program": "our DFT code", "known_error": "In our tests on 61 crystals, our DFT code and VASP agreed within 0.05 eV on a centre and 1 point on a share nine times in ten, but another choice of orbitals often changes a share by 10 to 60% of itself, and typically moves a centre by 0.1 eV, or by 0.3 for an early metal's d and 0.7 for a metal's p."}, "notes": ["Our DFT code projects the states on free atoms' orbitals, made orthogonal by Löwdin's method, and our own script averages over energy, so counts and shares are approximate.", "A shell's centre is the mean energy of the middle 80% of its filled states, over all its element's atoms, and its marks are the means around their 10% and 90% points. Its count includes its share of the bonds, so a formally empty shell has one too.", "Energies are from the Fermi level, and states are counted down to −12 eV, or −17 for La 5d and Al 3p. A shell may have gaps between its marks, so its centre is a mean and needn't be a level. Weight in a distant band can pull a mark far out, and the centre too.", "Densities of states are of both spins, and are converged to about 5%, except beside narrow peaks and in dips. Those at the Fermi level are averaged over about 0.1 eV, so beside a steep edge they take in its tail.", "The rest of the states lies in shells that aren't named, such as most elements' outer s, or in no orbital, as between the atoms. Most metals' empty p shells aren't projected on, so their neighbours' counts and shares take in part of that weight.", "The d shell of La is wide enough to take in part of the neighbours' states, so its weight in the filled states and at the Fermi level can be too high.", "The f shell of La is empty in the free atom, so its count is mixed in from other states, and its weight in the filled states and at the Fermi level depends much on the projection."], "structure": {"cell": {"a": 5.653, "c": 4.332}, "sites": [["La", "1a", 0, 0, 0], ["Al", "2c", "1/3", "2/3", 0], ["Al", "3g", 0.5, 0, 0.5]], "relaxed_in": "r²SCAN", "starting_structure": "a calculated one from the Alexandria database"}, "values": {"filled_shells": {"La 5d": {"electrons_per_atom": 2.3, "centre_eV": -2.42, "lower_mark_eV": -6.3, "upper_mark_eV": -0.4}, "La 4f": {"electrons_per_atom": 0.2, "centre_eV": -1.26, "lower_mark_eV": -4.1, "upper_mark_eV": -0.2}, "Al 3p": {"electrons_per_atom": 2.1, "centre_eV": -3.75, "lower_mark_eV": -8.0, "upper_mark_eV": -0.8}}, "states_at_the_fermi_level_per_eV_per_atom": 0.49, "mean_states_per_eV_per_atom_in_ranges_from_the_fermi_level": {"−1.5 to 0 eV": 0.43, "−0.3 to 0 eV": 0.43, "0 to 0.3 eV": 0.56, "0 to 1.5 eV": 0.59}, "shares_at_the_fermi_level_percent": {"Al 3p": 48, "La 5d": 27, "La 4f": 5, "the rest": 20}, "states_at_the_fermi_level_per_eV_per_atom_of_its_element": {"La 5d": 0.8, "La 4f": 0.15, "Al 3p": 0.28}}, "ground_state": {"method": "r²SCAN", "program": "our DFT code", "energy_above_hull_meV_per_atom": 36, "magnetic_order": "none"}, "notes_on_the_results": {"notes": ["Within 1.5 eV of the Fermi level the density of states, per eV and atom and averaged over about 0.1 eV, is highest (0.84) at +1.45 eV. Within 1.5 eV of the Fermi level it is lowest (0.26) at the lower end of that range."]}, "run_times": {"this_property": ["Our DFT code, r²SCAN single point with density of states (6 atoms, 392 k-points, 2,940-point k-mesh for the density of states): 14 s on 4 vCPUs (AMD EPYC)."]}}